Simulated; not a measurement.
{"formula": "MgCrRu2", "space_group": "P4/mmm", "property": "altermagnetism and spin splitting", "method": {"name": "r²SCAN", "program": "dft", "known_error": "Its classing of a given order agreed with a second analysis for all 137 antiferromagnets in our tests, so it is as sure as the calculated order and structure."}, "notes": ["The remaining notes are on the crystal's structure and ground state.", "r²SCAN puts the magnetic metals Cr, Fe and Co too low in energy beside many of their compounds, so one that has been made can seem unstable, most of all where that element is among its competing phases.", "r²SCAN can give a metal moments that are too large, or that the real one lacks, and can choose the wrong order."], "caution": "The crystal's structure or ground state is in some doubt; see the notes after the results.", "structure": {"cell": {"a": 2.951, "c": 6.326}, "sites": [["Mg", "1a", 0, 0, 0], ["Cr", "1b", 0, 0, 0.5], ["Ru", "2h", 0.5, 0.5, 0.2746]], "relaxed_in": "r²SCAN", "starting_structure": "a calculated one from the Alexandria database"}, "values": {"is_altermagnet": false, "largest_spin_moment_within_a_sphere_μB": 1.22}, "ground_state": {"method": "r²SCAN", "program": "dft", "energy_above_hull_meV_per_atom": 117, "magnetic_order": "antiferromagnetic", "kind_of_order_is_decided_in_this_method": false}, "notes_on_the_results": {"notes": ["In the calculated order, spins are parallel out to 5.90 Å, and opposed in all of the Cr–Cr pairs at 6.33 Å and in none at 6.60 Å. The real crystal's pattern can be another.", "It isn't an altermagnet, since a translation takes one spin's atoms to the other's, which makes the two spins' bands the same at every k-point. None of the orders that were searched is one.", "The remaining notes are on the crystal's structure and ground state.", "The magnetic order is undecided, since the lowest states are too close to rank with confidence."]}}